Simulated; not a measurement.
{"formula": "LaNiP", "space_group": "I4_1md", "property": "optical response and colour of a metal", "method": {"name": "r²SCAN", "program": "dft", "known_error": "In our tests on 21 metals, its reflectance near 633 nm missed the measured one by 4 percentage points in the median, but by 19 to 28 in copper, TiN and AuAl₂, and in an earlier test by 38 in VN."}, "notes": ["The spectrum is that of independent particles, without local fields or spin–orbit coupling. The free electrons' damping isn't calculated, but taken as 0.1 eV. The transitions between bands are smeared by 0.1 eV, and their lifetimes, which would smooth peaks and dips, are left out.", "A reflectance is a flat surface's at normal incidence, and the colour is that of its mirror reflection in daylight. They and ε are means over polarisations. The film is free-standing and has that mean ε, and the sunlight is AM1.5G. The sphere is far smaller than the wavelength, and a value for a range is a mean over photon energy.", "r²SCAN misplaces the f levels of La, so the transitions from or to them are unreliable.", "The lowest plasmon is taken as the first energy at which ε₁ rises through zero with an ε₂ under 2, or under 5 if that zero is sharp. The strongest peak of energy loss can lie far higher. Over 8 eV ε₁ often grazes zero, so the plasmon can be many eV wide, and another zero could have counted. Its energy hasn't been tested against measurement."], "structure": {"cell": {"a": 4.064, "c": 13.86}, "sites": [["La", "4a", 0, 0, 0], ["Ni", "4a", 0, 0, 0.412], ["P", "4a", 0, 0, 0.5818]], "relaxed_in": "r²SCAN", "starting_structure": "a calculated one from the Alexandria database"}, "values": {"unscreened_plasma_energy_of_free_electrons_eV": 1.86, "least_unscreened_plasma_energy_over_polarisations_eV": 1.72, "polarisation_of_plasmon_and_onset": "across c", "lowest_plasmon_eV": 14.5, "interband_onset_eV": null, "reflectance_percent": {"450 nm": 39, "550 nm": 45, "633 nm": 48, "650 nm": 48}, "permittivity_at_633_nm": {"ε1": 4.5, "ε2": 17}, "interband_ε2": {"0.5 eV": 14, "0.75 eV": 15, "1 eV": 29, "1.25 eV": 26, "1.5 eV": 16, "2 eV": 17, "3 eV": 9.0, "5 eV": 8.3}, "colour_CIELAB": {"L*": 73, "a*": -1, "b*": 6, "C*": 6}, "sunlight_absorbed_by_an_opaque_piece_percent": 53, "daylight_through_a_10_nm_film_percent": 30, "width_of_hyperbolic_range_eV": 0.0, "absorption_of_a_small_sphere_in_water_um2_per_um3": {"400 to 700 nm": 17, "700 to 1350 nm": 5.0}, "mean_interband_ε2_from_800_to_2500_nm": 21}, "ground_state": {"method": "r²SCAN", "program": "dft", "energy_above_hull_meV_per_atom": 11, "magnetic_order": "none"}, "notes_on_the_results": {"notes": ["The free electrons' plasma energy is 1.86 eV (1.9 across c and 1.7 along c). The plasmon is given for light polarised across c, where the crystal conducts best. That polarisation's ε₁ first rises through zero at 0.32 eV, but with an ε₂ of 23 that is too damped to count as a plasmon. The lowest zero that is sharp, or has little loss, is the plasmon at 14.50 eV. By axis, the lowest plasmons are: none under 8 eV (a zero at 0.32 eV is too damped) across c and 7.10 eV (a zero at 0.26 eV is too damped) along c.", "Up to 8 eV, the mean ε₂ of the transitions between bands has local peaks of 32 at 1.1 eV and 8.6 at 7.6 eV. For light polarised across c, the ε₂ of the transitions between bands is already over 1 at 0.3 eV, the lowest energy that is looked at, so no onset is given. A clear window, in which it stays under 1 just above the plasmon, is looked for only where the plasmon lies under 5 eV.", "At 633 nm, depending on the polarisation, it reflects 49% across c and 45% along c, a contrast of 4 points.", "The absorption of a small sphere of it in water has no strong, clear peak between 0.5 and 5 eV, but rises to 47 μm² per μm³ by 5 eV. The sphere's plasmon needs ε₁ near −3.5 and a small ε₂.", "From 5.80 eV to 6.25 eV, ε₁ is negative for one polarisation and positive for another, and that is the widest of several such stretches. But to count as hyperbolic it has to be larger in size than ε₂ in both, and no such range is 0.05 eV wide. Within that stretch it comes nearest at 5.84 eV, where ε is 0.48 + 8.4i across c and −0.76 + 12i along c.", "The remaining notes are on the crystal's structure and ground state.", "The crystal lies 11 meV per atom above another structure of this formula, in space group P6_3/mmc."]}, "run_times": {"this_property": ["r²SCAN single point with independent-particle optics (6 atoms, 512 k-points, 103 bands, k·p interpolation between the k-points): 3.0 min on 4 vCPUs (Intel Xeon)."]}}